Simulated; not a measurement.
{"formula": "Li2V2(PO4)3", "space_group": "P2_1/c", "property": "magnetic ground state among collinear orders", "method": {"name": "r²SCAN+U (U = 1 eV on V)", "program": "dft", "known_error": "On oxides and halides with a U in our tests, it told rightly whether a magnet has a net moment or is an antiferromagnet in 158 of 184, missed measured ordered moments by 0.3 μB on average, and gave an order to 10 of 11 that really have none. Its competing phases and elements may have used any of our builds. Put on one zero, their energies agreed within 0.13 meV per atom in nine of ten, but about one magnetic run in fifty ended in another state."}, "notes": ["The moments are spins alone, and a site's is that within a sphere whose radius is about 0.4 of its atom's shortest bond.", "A label such as V1 counts that element's sites, in the structure's order.", "In our tests on oxides, the gap in r²SCAN with a U missed measured ones by 0.5 eV on average, and was about as often too wide as too narrow."], "caution": "Some of these results are doubtful; see the notes after them.", "structure": {"cell": {"a": 8.539, "b": 8.655, "c": 14.607, "beta": 125.42}, "sites": [["Li", "4e", 0.0312, 0.2187, 0.319], ["Li", "4e", 0.4048, 0.2263, 0.1875], ["V", "4e", 0.1436, 0.5345, 0.3891], ["V", "4e", 0.3685, 0.534, 0.1145], ["P", "4e", 0.0404, 0.1059, 0.6474], ["P", "4e", 0.2496, 0.6035, 0.6457], ["P", "4e", 0.4622, 0.2483, 1.0005], ["O", "4e", 0.0059, 0.2323, 0.1766], ["O", "4e", 0.0654, 0.5125, 0.2356], ["O", "4e", 0.0815, 0.5998, 0.6567], ["O", "4e", 0.1287, 0.5488, 0.9656], ["O", "4e", 0.1747, 0.5597, 0.5238], ["O", "4e", 0.2272, 0.1088, 0.6552], ["O", "4e", 0.2675, 0.1635, 0.9205], ["O", "4e", 0.3344, 0.735, 0.1737], ["O", "4e", 0.3748, 0.6301, 0.4372], ["O", "4e", 0.401, 0.0176, 0.2229], ["O", "4e", 0.4493, 0.1703, 0.5882], ["O", "4e", 0.4854, 0.1417, 0.4287]], "relaxed_in": "r²SCAN+U (U = 1 eV on V)", "starting_structure": "a calculated one from the Materials Project"}, "values": {"magnetic_order": "ferromagnetic", "kind_of_order_is_decided_in_this_method": false, "net_moment_μB_per_formula_unit": 3.0, "magnetisation_T": 0.16, "site_moments_μB": {"V1": 0.87, "V2": 1.49}, "list_of_orders": [{"order": "parallel spins", "energy_meV_per_magnetic_atom": 0}, {"order": "spins opposed in none of the V1–V2 pairs at 4.60 Å, none of the V1–V1 pairs at 5.00 Å, none at 5.11 Å and half of the V1–V2 pairs at 5.36 Å", "energy_meV_per_magnetic_atom": 1.3}, {"order": "spins opposed in none of the V1–V2 pairs at 4.60 Å, none of the V1–V1 pairs at 5.00 Å, all at 5.11 Å and none of the V1–V2 pairs at 5.36 Å", "energy_meV_per_magnetic_atom": 1.8}, {"order": "spins opposed in all of the V1–V2 pairs at 4.60 Å, all of the V1–V1 pairs at 5.00 Å, none at 5.11 Å and none of the V1–V2 pairs at 5.36 Å", "energy_meV_per_magnetic_atom": 13.4}]}, "ground_state": {"method": "r²SCAN+U", "program": "dft", "energy_above_hull_meV_per_atom": 13}, "notes_on_the_results": {"notes": ["By their coarse meshes of k-points, the list's energies can be several meV off.", "The magnetic order is undecided, since the lowest states are too close to rank with confidence. The values are for one of them.", "This is the lowest state found from 55 collinear starts. The list's distances and energies, per V, are from rougher runs with fewer k-points, on the structure relaxed from parallel spins. In the rougher runs, an opposed order at +2.6 meV per V has a gap in r²SCAN+U that is 0.07 eV wider than parallel spins'. The list leaves out further states, from +2.0 up.", "The electrons with a U may settle in several states, and this is the lowest that a search found in this cell."]}}